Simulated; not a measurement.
{"formula": "MgFe3Pd12", "space_group": "P4/mmm", "property": "magnetocrystalline anisotropy and orbital moments", "method": {"name": "r²SCAN with spin–orbit coupling, in the projected form, by second variation, summed by tetrahedra", "program": "dft", "known_error": "On 20 ferromagnetic metals in our tests, given their measured structures and orders, it had the measured easy direction for 16 and the anisotropy constant within a factor of two for 10, but another order can reverse its sign. r²SCAN has no unique form for spins that can tilt. On 60 random magnets with small cells, in the DFT code but with smearing, older PAW data and coarser k-meshes, the spin–orbit part in its multicollinear form, which we trust less, differed from the projected form's by a median of 21%, and had the other sign for 6. In the projected form, second variation came within 10% of self-consistent runs for 56 of the 58 of those that had both."}, "notes": ["The anisotropy is for 0 K, and includes the dipolar energy. We haven't tested the orbital moments against measurements.", "An element's sites are numbered as they come in the structure.", "The remaining notes are on the crystal's structure and ground state.", "r²SCAN puts the magnetic metals Cr, Fe and Co too low in energy beside many of their compounds, so one that has been made can seem unstable, most of all where that element is among its competing phases.", "r²SCAN can give a metal moments that are too large, or that the real one lacks, and can choose the wrong order."], "values": {"anisotropy_constant_MJ_per_m3": -0.19, "anisotropy_energy_meV_per_magnetic_atom": -0.094, "easy_plane_at_right_angles_to": "c", "direction_is_clear_of_the_k_point_error": true, "field_that_turns_it_out_of_the_plane_T": 0.72, "spin_magnetisation_T": 0.68, "orbital_moments_μB": {"spins along c": {"Fe1": 0.066, "Fe2": 0.062, "Pd1": 0.011, "Pd2": 0.038, "Pd3": 0.034, "Pd4": 0.027, "Pd5": 0.034}, "spins along [110]": {"Fe1": 0.066, "Fe2": 0.061, "Pd1": 0.015, "Pd2": 0.036, "Pd3": 0.031, "Pd4": 0.027, "Pd5": 0.035}}}, "structure": {"cell": {"a": 3.876, "c": 15.52}, "sites": [["Mg", "1a", 0, 0, 0], ["Fe", "1b", 0, 0, 0.5], ["Fe", "2g", 0, 0, 0.2498], ["Pd", "1c", 0.5, 0.5, 0], ["Pd", "1d", 0.5, 0.5, 0.5], ["Pd", "2h", 0.5, 0.5, 0.2536], ["Pd", "4i", 0, 0.5, 0.1307], ["Pd", "4i", 0, 0.5, 0.3768]], "relaxed_in": "r²SCAN", "starting_structure": "a calculated one from the Alexandria database"}, "ground_state": {"method": "r²SCAN", "program": "dft", "energy_above_hull_meV_per_atom": 4, "magnetic_order": "ferromagnetic"}, "notes_on_the_results": {"notes": ["Spin–orbit coupling is added to the collinear state by second variation. In r²SCAN the spin moments within atomic spheres are Mg −0.03, Fe1 3.55, Fe2 3.54, Pd1 0.14, Pd2 0.36, Pd3 0.33, Pd4 0.27, Pd5 0.35 μB. The magnetic atoms are taken to be those of Fe1 and Fe2.", "The spins lie in the plane at right angles to c. Along c they cost 0.094 meV per magnetic atom more, so K = −0.194 MJ/m³, to within about 0.046 from the k-points and how they are summed.", "In meV per magnetic atom, the energy along [110] less that along c is made of −0.053 from spin–orbit coupling in second variation with smearing, −0.017 from removing the smearing and −0.024 from the dipolar fields between the atoms (without a sample's shape). Half the change in each element's spin–orbit energy is Mg +0.000, Fe −0.001, Pd −0.046. That splits what two elements cause together equally between them, and would add up to the first part if second order were exact.", "Orbital moments are means over a site's atoms, projected on orthogonalised (Löwdin) atomic orbitals, in second variation, and positive where parallel to the atom's spin.", "As a magnet it has no easy axis, and so no magnetic hardness.", "The dipolar part is summed over the spin density of the run without spin–orbit coupling. It leaves out each atom's field on itself, taking an atom to be all the points that lie nearest to it.", "In its projected form, r²SCAN sees the spin density only along the direction that is being tested, so a tilt of the spins away from that direction has no exchange field.", "The finest k-mesh has 1,600 points. The directions' energies are summed on it by tetrahedra, which have no smearing but converge more slowly with the k-mesh. The density, the spin and orbital moments and the elements' shares have a Gaussian smearing of 0.1 eV. The PAW data and the cutoff, of 561 eV, are the defaults of the DFT code."]}, "run_times": {"this_property": ["r²SCAN single point (16 atoms, 200 k-points, spin-polarised): 28 s on 8 vCPUs (Intel Xeon).", "NumPy and SciPy, dipolar sum over the spin density: 7 s on 8 vCPUs (Intel Xeon).", "r²SCAN single point with force-theorem magnetic anisotropy, continued from the converged state (16 atoms, 200 k-points, 1,600-point k-mesh for the non-self-consistent bands, spin-polarised): 4.6 min on 8 vCPUs (Intel Xeon).", "Together these used 41 vCPU-minutes."]}}